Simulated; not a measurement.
{"formula": "Sr2Al2O5", "space_group": "Ima2", "property": "point defect", "of": {"defect": "interstitial Sr"}, "method": {"name": "HSE06 supercell at one k-point, with the atoms held where r²SCAN left them after a search in PBEsol, and corrected for its size", "program": "VASP 6.6.1, with our DFT code for the band gap and the permittivities, and pydefect 0.10.1 for the correction", "known_error": "This sort of defect wasn't checked systematically, but donors' levels deeper than 0.1 eV were 0.3 eV from measured ones on average, and anion vacancies' 0.5 eV."}, "notes": ["Charges from +2 to 0 were calculated, in a supercell of 90 atoms whose images lie 11.4 Å apart. There, at one mean-value k-point, away from Γ, VASP relaxed seven defect structures with PBEsol, and then, with r²SCAN, the best at each charge that the defect held. A relaxation stops, often at its first step in the second functional, once it is predicted to gain under 4 meV more in the first or 8 meV in the second, and that gain is counted. One that runs out of steps may have up to 50 meV left. The size correction (after Kumagai and Oba) uses a static permittivity of 11 to 21 by axis.", "Only its likeliest places were calculated, so a lower one may have been missed. Only the nearest neighbours are listed, so longer bonds may be left out.", "The remaining notes are on the crystal's structure and ground state.", "The gap in r²SCAN is typically 20 to 30% too narrow, by our tests."], "caution": "Some of these results are doubtful; see the notes after them.", "structure": {"cell": {"a": 14.867, "b": 5.547, "c": 5.423}, "sites": [["Sr", "8c", 0.1116, 0.0122, 0], ["Al", "4a", 0, 0, 0.4963], ["Al", "4b", 0.25, 0.572, 0.0237], ["O", "4b", 0.25, 0.6739, 0.33], ["O", "8c", 0.0072, 0.7478, 0.2474], ["O", "8c", 0.1414, 0.0489, 0.4858]], "relaxed_in": "r²SCAN", "starting_structure": "a calculated one from the Alexandria database"}, "values": {"host_band_gap_eV": 4.57, "stable_charges": null, "transition_levels": [{"charges": "+2/0", "above_valence_band_eV": null, "below_conduction_band_eV": null}]}, "ground_state": {"method": "r²SCAN", "program": "our DFT code", "energy_above_hull_meV_per_atom": 52, "magnetic_order": "none"}, "notes_on_the_results": {"notes": ["VASP then ran HSE06 on two of the defect's structures and on the perfect cell, with the atoms held. Those are the states that were stable in r²SCAN or might become so, and the hybrid hasn't tested any other charge. The valence-band top is the perfect cell's highest level, moved by r²SCAN's step from its k-point to the true top, and the gap of 4.6 eV is HSE06's by our DFT code.", "As the Fermi level rises through the gap, the defect's charge seems to go from +2 to 0. (+2/0) isn't settled: at a charge of +1, the search for a trapped electron found only one that has at most a quarter of its orbital on any one atom, and whose depth this method can't give. Such a carrier can still be a small polaron that one atom shares with its neighbours. By r²SCAN or r²SCAN+rVV10, with the self-interaction taken out, most that we examined had over two thirds of their orbital on seven atoms. Whatever that state's energy, the charges +2 and 0 cross 4.01 eV above the valence-band top and 0.56 eV below the conduction-band bottom. The charge of 0 may not be stable at all, since the state at a charge of +1 may lie lower. No negative state was found to be stable in the gap.", "Counting from the valence-band top, the study from r²SCAN's energies, in the same gap, has (+2/0) unsettled at 3.98 eV. Not all of that study's levels are settled.", "At a charge of +2, it has 6 O at 2.40 to 2.83 Å, 2 Al at 2.61 Å and 2 Sr at 2.81 Å. At a charge of 0, it has 6 O at 2.39 to 2.78 Å, 2 Al at 2.62 Å and 2 Sr at 2.79 Å.", "No run was made at a negative charge, since the search stops where PBEsol shows no level of the defect's own for more electrons, so such a state isn't ruled out.", "HSE06 often makes so wide a gap too narrow, by a few tenths of an eV or, in the widest, by over 2 eV, so levels may lie further from one edge or both than is given, and one just inside the true gap may be missed."]}, "run_times": {"this_property": ["Our DFT code, r²SCAN single point (18 atoms, 36 k-points): 7 s on 4 vCPUs (AMD EPYC 9R45).", "Our DFT code, HSE06 single point (18 atoms, 32 k-points): 43 s on 16 vCPUs (Intel Xeon).", "Our DFT code, r²SCAN single point with band energies (18 atoms, 128 k-points, bands at 4 k-points): 37 s on 4 vCPUs (Intel Xeon Platinum 8259CL).", "Our DFT code, r²SCAN DFPT Γ-point phonons, permittivity and Born charges with their ground state (18 atoms, 36 k-points, further k-points of its own for the field's response): 77 s on 4 vCPUs (AMD EPYC).", "pydefect, finite-size charge corrections, 15 runs: 2 to 6 s each on 4 vCPUs (AMD EPYC), summing to 44 s.", "Its runs, timed or not, include those on the perfect crystal, and the semilocal search for the defect's structures."]}}